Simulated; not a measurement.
{"material": "amorphous Ga₅₆Al₃₆Sn₈ oxide", "family": "amorphous oxide semiconductors", "design": {"base": "Ga", "second": "Sn", "second_percent": 8, "third": "Al", "third_percent": 36, "fourth": null, "fourth_percent": 0}, "nominal_atomic_percent": {"Al": 14.17, "Ga": 22.05, "O": 60.63, "Sn": 3.15}, "method": "One cell of this glass, which learned potentials quenched from the melt and DFT then relaxed. One cell's values scatter about the glass's. Springs kept the hot anions from pairing. So fast a quench leaves more disorder than a real glass has, and the composition may really crystallise or unmix. VASP then calculated the cells in r²SCAN+rVV10 at one k-point, without spin. A cell counts as relaxed if no force is over 0.15 eV/Å. A learned potential proposes how the ions follow a strain or a field, and directions in which it slides are pinned. That can leave one cell's modulus a fifth too high. The moduli are Voigt's averages, an upper bound. Neighbours are counted within 1.32 times the cation's usual distance to its three nearest anions, and their means are over the cations. The mean bond length averages each kind of bond's median. The formation energy is from the elements' crystals and molecules, whose runs had their own cutoff and k-meshes, with no correction. The electrons' responses are plain r²SCAN's. The spectrum is of independent electrons on a finer mesh, with the empty bands raised by HSE06's shift. Tauc's line is fitted where α is 30,000 to 200,000 per cm, and no gap is given where it ends well below the cells' lowest transitions. The index is at 633 nm, from ε∞ in a finite field, with that spectrum's dispersion.", "check_against_measurements": {"summary": "Against measurements on dense films and bulk glasses of oxides and oxynitrides, this method's mean error, and its root-mean-square error in a change, were: density 1% low and 5% (45 cases); Young's modulus 18% low and 21% (29 cases); index 1% high and 3% (34 cases); dielectric constant κ 3% low and 37% (76 cases); Tauc gap 13% low and 23% (31 cases, and 1 with no value). Over amorphous materials of all sorts, they were 1% high and 2% for 50 bond lengths, and 1% high and 13% for 53 coordination numbers. No formation energy or thermal conductivity was compared.", "properties": {"density": {"bar": "met", "least_change_taken_as_resolved": "12%"}, "Young's modulus": {"bar": "missed, with an error in a change of 21% (23% among films), against a bar of 11% and 64% for predicting no change", "least_change_taken_as_resolved": "26%"}, "refractive index": {"bar": "missed, with an error in a change of 4.1% among films, against a bar of 3.5% and 19% for predicting no change", "least_change_taken_as_resolved": "7%"}, "dielectric constant κ": {"bar": "missed, with an error in a change of 37% (45% among films), against a bar of 15% and 90% for predicting no change", "least_change_taken_as_resolved": "57%"}, "mean bond length": {"bar": "missed, with an error in a change of 2.7% among films, against a bar of 2% and 22% for predicting no change", "least_change_taken_as_resolved": "4%"}, "mean coordination number": {"bar": "missed, with an error in a change of 13% (15% among films), against a bar of 10% and 69% for predicting no change", "least_change_taken_as_resolved": "17%"}}}, "atoms_in_the_cell": {"Al": 14, "Ga": 22, "O": 60, "Sn": 3}, "density_g_per_cm3": 4.521, "youngs_modulus_gpa": 126.217, "mean_coordination": 4.59, "mean_bond_length_angstrom": 1.874, "formation_energy_ev_per_atom": -2.41, "static_dielectric_constant": 9.077, "refractive_index": 1.797, "bulk_modulus_gpa": 105.653, "shear_modulus_gpa": 48.512, "electronic_dielectric_constant": 3.151, "hse06_gap_between_levels_at_gamma_ev": 3.639, "failures": [], "structure_from_the_learned_potential": {"cubic_cell_side_angstrom": 10.607, "positions_angstrom": {"Al": [[10.104, 0.042, 1.022], [10.015, 7.21, 7.557], [4.118, 5.846, 7.389], [2.078, 1.148, 4.606], [1.655, 6.162, 9.17], [4.475, 6.256, 2.44], [9.332, 4.204, 1.37], [2.583, 8.062, 7.308], [8.02, 1.913, 9.951], [9.993, 7.48, 0.946], [1.467, 4.086, 5.008], [9.082, 4.894, 5.99], [0.481, 9.623, 6.237], [1.947, 3.266, 8.114]], "Ga": [[5.767, 4.197, 9.163], [8.187, 10.48, 5.592], [10.292, 2.105, 6.357], [9.459, 7.649, 4.344], [6.026, 9.98, 10.363], [7.457, 6.201, 1.064], [3.429, 0.406, 8.866], [6.727, 4.362, 3.678], [3.067, 3.934, 0.396], [5.221, 9.121, 6.621], [5.234, 1.901, 0.884], [7.262, 2.996, 6.796], [4.19, 2.722, 6.613], [7.949, 1.617, 2.527], [0.125, 0.697, 8.857], [8.921, 5.048, 9.282], [0.794, 2.609, 2.18], [5.569, 6.989, 9.918], [1.778, 8.859, 10.46], [2.707, 0.494, 1.764], [8.103, 9.455, 8.321], [3.21, 8.877, 4.183]], "O": [[8.757, 10.541, 2.11], [7.606, 4.29, 5.283], [9.434, 2.672, 2.366], [10.546, 5.891, 8.611], [3.637, 1.645, 5.184], [2.499, 7.778, 9.182], [2.414, 3.661, 6.44], [2.482, 10.449, 3.545], [7.064, 1.812, 0.86], [0.696, 8.359, 7.465], [6.539, 2.521, 3.385], [3.037, 9.576, 0.885], [10.425, 3.809, 5.631], [5.859, 1.962, 6.107], [1.508, 2.66, 3.912], [5.92, 8.573, 9.217], [7.012, 9.653, 6.764], [8.547, 1.665, 6.099], [3.33, 2.136, 8.211], [7.203, 0.143, 4.01], [0.483, 4.428, 1.783], [4.396, 1.29, 2.404], [9.735, 10.395, 7.588], [8.209, 7.93, 1.134], [4.852, 9.647, 4.814], [7.689, 7.778, 3.94], [7.497, 0.124, 9.479], [5.905, 9.758, 1.55], [1.642, 5.588, 4.27], [4.749, 0.692, 10.121], [7.864, 4.869, 2.273], [9.306, 5.863, 0.446], [8.524, 4.392, 7.57], [4.527, 5.758, 9.142], [3.268, 7.46, 3.013], [7.023, 5.579, 9.814], [0.866, 0.751, 5.819], [1.697, 10.559, 9.347], [5.646, 6.777, 1.182], [3.742, 9.746, 7.588], [4.428, 7.45, 6.719], [10.434, 7.332, 2.772], [5.049, 4.3, 7.24], [9.616, 6.567, 5.875], [9.673, 9.354, 5.155], [0.417, 2.373, 8.055], [2.088, 4.404, 9.482], [2.077, 8.801, 5.634], [8.886, 3.515, 10.35], [2.378, 2.387, 1.051], [9.68, 1.095, 10.279], [10.549, 9.094, 0.341], [8.624, 7.762, 8.397], [6.876, 2.723, 8.694], [4.856, 3.522, 0.075], [5.25, 5.327, 3.64], [3.211, 5.316, 1.584], [2.386, 6.164, 7.429], [1.135, 6.886, 0.506], [0.788, 0.753, 1.908]], "Sn": [[1.533, 6.145, 2.416], [5.328, 1.046, 4.253], [7.396, 9.118, 2.564]]}}, "structure_relaxed_by_dft": {"cubic_cell_side_angstrom": 10.584, "positions_angstrom": {"Al": [[10.076, 0.037, 1.011], [10.008, 7.195, 7.545], [4.107, 5.819, 7.354], [2.076, 1.144, 4.593], [1.668, 6.151, 9.152], [4.457, 6.254, 2.428], [9.31, 4.2, 1.37], [2.588, 8.043, 7.29], [8.002, 1.914, 9.939], [9.964, 7.474, 0.924], [1.47, 4.093, 4.995], [9.057, 4.894, 5.976], [0.487, 9.602, 6.226], [1.934, 3.263, 8.1]], "Ga": [[5.759, 4.183, 9.144], [8.196, 10.465, 5.613], [10.278, 2.116, 6.332], [9.451, 7.634, 4.324], [6.004, 9.963, 10.365], [7.433, 6.197, 1.051], [3.417, 0.403, 8.856], [6.704, 4.359, 3.669], [3.066, 3.923, 0.389], [5.216, 9.096, 6.612], [5.226, 1.902, 0.907], [7.241, 2.999, 6.783], [4.183, 2.697, 6.608], [7.938, 1.606, 2.546], [0.103, 0.683, 8.826], [8.913, 5.054, 9.264], [0.789, 2.598, 2.171], [5.536, 6.977, 9.879], [1.778, 8.828, 10.425], [2.703, 0.49, 1.75], [8.054, 9.403, 8.332], [3.2, 8.854, 4.171]], "O": [[8.742, 10.508, 2.109], [7.584, 4.289, 5.274], [9.418, 2.675, 2.376], [10.543, 5.873, 8.584], [3.63, 1.626, 5.178], [2.542, 7.754, 9.155], [2.409, 3.649, 6.425], [2.466, 10.421, 3.536], [7.057, 1.806, 0.873], [0.702, 8.358, 7.479], [6.513, 2.516, 3.389], [3.05, 9.546, 0.871], [10.406, 3.822, 5.611], [5.854, 1.923, 6.112], [1.515, 2.662, 3.907], [5.923, 8.567, 9.183], [7.005, 9.614, 6.754], [8.531, 1.681, 6.077], [3.319, 2.142, 8.213], [7.2, 0.134, 4.021], [0.485, 4.429, 1.774], [4.375, 1.297, 2.421], [9.682, 10.359, 7.55], [8.182, 7.932, 1.121], [4.852, 9.611, 4.792], [7.67, 7.731, 3.927], [7.48, 0.127, 9.479], [5.87, 9.74, 1.582], [1.618, 5.596, 4.252], [4.736, 0.703, 10.109], [7.849, 4.867, 2.271], [9.287, 5.86, 0.445], [8.508, 4.389, 7.555], [4.497, 5.728, 9.111], [3.243, 7.444, 2.991], [6.998, 5.579, 9.782], [0.874, 0.748, 5.815], [1.681, 10.532, 9.324], [5.617, 6.772, 1.171], [3.724, 9.732, 7.559], [4.423, 7.424, 6.703], [10.416, 7.328, 2.74], [5.059, 4.285, 7.204], [9.605, 6.562, 5.869], [9.671, 9.338, 5.124], [0.408, 2.373, 8.041], [2.083, 4.398, 9.46], [2.063, 8.765, 5.623], [8.861, 3.512, 10.335], [2.368, 2.371, 1.031], [9.653, 1.1, 10.26], [10.513, 9.074, 0.312], [8.616, 7.714, 8.406], [6.866, 2.709, 8.68], [4.86, 3.524, 0.089], [5.226, 5.336, 3.641], [3.205, 5.303, 1.58], [2.374, 6.145, 7.397], [1.137, 6.873, 0.475], [0.78, 0.734, 1.905]], "Sn": [[1.529, 6.141, 2.393], [5.323, 1.032, 4.252], [7.376, 9.097, 2.574]]}}, "run_times": ["melt and quench on the learned potential PET-MAD-S 1.6 (with VASP's single points, to correct its pressure), 6 runs (99 to 102 atoms): 2,956 to 4,587 s each on 16 vCPUs (AMD EPYC).", "r²SCAN+rVV10 relaxation in VASP, 6 runs (99 to 102 atoms): 454 to 2,217 s each on 16 vCPUs (AMD EPYC, Intel Xeon).", "r²SCAN response to a field in VASP, 4 runs (99 atoms): 804 to 1,861 s each on 16 vCPUs (AMD EPYC, Intel Xeon).", "r²SCAN+rVV10 force constants in VASP, 4 runs (99 atoms): 990 to 1,600 s each on 16 vCPUs (AMD EPYC, Intel Xeon).", "r²SCAN+rVV10 elastic constants in VASP, 6 runs (99 to 102 atoms): 1,614 to 2,535 s each on 16 vCPUs (AMD EPYC, Intel Xeon).", "HSE06 levels in VASP, 4 runs (99 atoms): 169 to 297 s each on 16 vCPUs (AMD EPYC, Intel Xeon).", "r²SCAN optical spectrum in VASP, 4 runs (99 atoms): 1,585 to 2,262 s each on 16 vCPUs (AMD EPYC)."]}